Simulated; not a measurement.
{"material": "amorphous SiO₂/largely crystalline HfO₂ with an oxide layer of 75% La and 25% Tl", "family": "dipole layers between amorphous silica and largely crystalline hafnia", "design": {"dopant": "Tl", "codopant": "La", "share": 75}, "added_cations_1e14_per_cm2": {"La": 5.44, "Tl": 1.81}, "method": "Learned potentials made this structure. NEP89 quenched the two films, and PET-MAD relaxed them, and then, with every mass set to 25 u, melted the middle of the stack at 5000 K, held it at 3200 K for 4.5 ps, cooled it to 1400 K in 9 ps and then to 100 K, and relaxed it. r²SCAN at 500 eV (PAW, Γ point, dipole correction) then relaxed it for up to 12 steps, towards 0.12 eV/Å. Atoms tagged 0 stayed where the potentials put them, and those tagged 2 moved as one body. The undoped stacks' and crystalline oxides' values were calculated beforehand in the DFT code, with the same PAW files. A threshold shift is the vacuum step of a blank, which is the same stack with a layer of HfO₂, less this stack's.", "check_against_measurements": "This method missed its check: for six elements, differences between mean shifts were 0.32 V off, where 0.25 was allowed and predicting no change gives 0.44. That supports a large change's direction, and not its size. The other quantities are unchecked. No measured shift was compared for Tl.", "limits": "There is no silicon channel, gate metal or fixed charge, and the layer was put at the interface by hand. The potentials have no explicit long-range electrostatics. PET-MAD's energies favour large dipoles more than r²SCAN's do, so it probably exaggerates differences between layers. The slab's free faces can set its gap. The melt's height is fixed by an assumed volume for each oxide, which the added thickness mostly repeats.", "note": "This is one small glass. Its step scatters from glass to glass by 0.6 to 1.2 V, depending on the layer, so only the mean of many is a prediction. A state's shares are as the DFT code divides it among the atoms, and another division would give other shares.", "zero_of_the_shifts": "The blank only adds HfO₂ to HfO₂, which should shift nothing, yet its vacuum step lies 0.26 ± 0.05 V from that of the stack with no layer, for an unknown cause. So the zero of these shifts is unsure by about that much, and those from the blank were mostly more negative than the measured ones.", "threshold_shift_of_all_cells_V": {"mean": -0.825, "standard_error": 0.069, "cells": 127, "mean_from_the_stack_with_no_layer": -0.556}, "r2SCAN": {"vacuum_step_hafnia_less_silica_eV": -0.255, "slab_gap_eV": 4.041, "highest_filled_state_shares": {"O": 0.86, "Si": 0.01, "Hf": 0.01, "La": 0.07, "Tl": 0.04}, "lowest_empty_state_shares": {"O": 0.46, "Si": 0.03, "Hf": 0.0, "La": 0.12, "Tl": 0.39}, "threshold_shift_V": -1.405, "largest_force_left_eV_per_angstrom": 0.112, "dopants": {"La": {"effective_coordination_number": 4.95, "oxygen_bond_angstrom": 2.395, "share_of_its_oxygens_on_Si": 0.65, "share_of_its_oxygens_on_Hf": 0.3}, "Tl": {"effective_coordination_number": 2.71, "oxygen_bond_angstrom": 2.659, "share_of_its_oxygens_on_Si": 0.71, "share_of_its_oxygens_on_Hf": 0.57}}, "Si_O_Si_bridges": 41, "oxygens_on_one_Si": 14, "O_O_bonds": 0}, "structure_from_the_learned_potentials": {"cell_angstrom": [10.5, 10.5, 29.0], "elements": "O O O O O O Si O O O O Si O Si O O O O O O Si Si O O O Si O O Si Si O O Si O O O Si Si O O O Si O Si O Si O O O O O Si Si Si O O Si Si O Si O Si O Si O O O Si O O O Si O Hf Hf O O Hf O Hf Hf O O Hf O O Hf O O O O O Hf Hf Hf O O O O O O Hf O Hf O O O Hf O Hf O Hf Hf Hf O O Hf O O O O O O Hf O O O O O O O O Hf O O O Hf Hf O O Hf Hf O O La La O O Tl O O O O O Tl La O La O O La La", "tags": "011100101001001010101011100101000010110010110100011001110010010011011101122211221122222221111111222122221222111221111121211112221121122121222111111111111111111111", "positions_angstrom": [[5.513, 0.102, 5.32], [9.666, 0.856, 9.701], [10.074, 6.789, 11.833], [5.923, 6.689, 10.178], [1.048, 9.253, 6.084], [4.401, 6.578, 8.209], [4.306, 3.326, 9.425], [0.268, 1.223, 5.279], [5.93, 9.925, 16.591], [9.171, 1.807, 7.266], [7.974, 6.078, 5.151], [7.029, 0.653, 16.685], [6.774, 4.021, 6.13], [9.333, 6.546, 7.893], [8.239, 0.278, 11.766], [2.059, 8.61, 8.398], [10.181, 9.152, 10.79], [5.366, 3.629, 8.211], [9.367, 6.797, 9.472], [2.837, 3.448, 8.771], [5.117, 7.654, 9.156], [8.251, 4.642, 5.93], [4.459, 4.46, 10.568], [4.297, 1.863, 10.153], [7.839, 0.602, 15.282], [6.03, 10.327, 8.335], [4.247, 4.987, 6.167], [6.457, 10.459, 9.898], [10.263, 1.562, 8.418], [2.526, 8.81, 9.956], [8.074, 7.434, 7.338], [4.642, 2.486, 5.912], [9.298, 1.867, 5.645], [9.106, 3.44, 5.208], [0.098, 0.938, 12.319], [2.879, 0.58, 5.82], [7.013, 9.772, 11.308], [1.164, 6.294, 11.493], [4.71, 0.629, 7.794], [7.489, 8.835, 5.224], [3.433, 1.385, 12.62], [4.408, 0.924, 6.204], [1.854, 7.6, 10.827], [3.041, 1.266, 11.088], [7.22, 0.104, 7.281], [0.884, 3.488, 15.942], [5.75, 8.758, 8.097], [9.016, 5.047, 7.319], [2.831, 7.26, 6.263], [1.906, 2.519, 10.938], [2.406, 10.357, 10.5], [1.318, 0.357, 6.2], [1.547, 7.996, 6.99], [1.532, 3.568, 9.745], [1.649, 5.818, 12.937], [1.224, 5.025, 10.42], [7.268, 7.373, 5.905], [4.265, 6.544, 6.587], [7.802, 8.335, 10.986], [5.257, 3.793, 6.598], [1.049, 0.831, 7.737], [5.516, 5.542, 11.287], [5.643, 7.14, 5.944], [7.098, 10.354, 5.669], [6.463, 2.151, 16.987], [4.11, 8.529, 10.053], [0.276, 7.023, 7.273], [9.79, 0.199, 11.194], [2.03, 2.852, 16.88], [0.241, 3.058, 8.925], [8.124, 0.929, 5.007], [9.297, 7.79, 10.767], [0.523, 9.826, 18.191], [0.481, 1.847, 23.562], [0.482, 7.102, 23.56], [5.734, 3.0, 23.984], [5.462, 7.342, 15.876], [5.965, 3.362, 18.622], [9.235, 8.252, 23.985], [9.232, 9.687, 22.456], [0.604, 0.472, 19.835], [4.028, 4.156, 18.483], [2.226, 8.25, 23.986], [7.481, 7.103, 23.565], [7.481, 0.598, 21.976], [3.981, 0.598, 21.974], [2.232, 4.436, 22.463], [5.732, 8.251, 23.993], [9.232, 5.809, 23.934], [5.542, 7.093, 19.636], [5.43, 1.659, 19.509], [7.981, 0.064, 17.94], [5.426, 8.139, 17.718], [2.096, 8.372, 18.114], [7.4, 0.602, 19.868], [9.177, 7.307, 19.832], [7.485, 3.324, 22.169], [3.981, 5.849, 21.978], [0.484, 5.841, 21.981], [2.536, 1.584, 19.563], [0.483, 3.315, 22.171], [3.981, 7.1, 23.565], [5.728, 0.56, 23.93], [2.23, 9.685, 22.455], [0.131, 2.284, 19.182], [0.481, 8.565, 22.162], [2.234, 5.808, 23.935], [5.733, 4.44, 22.459], [0.368, 7.268, 17.993], [4.024, 0.238, 19.875], [3.722, 6.842, 17.848], [5.731, 9.688, 22.461], [9.235, 4.438, 22.462], [7.432, 6.223, 19.757], [2.216, 7.105, 19.836], [9.208, 4.767, 20.272], [2.074, 3.332, 18.795], [5.848, 9.823, 20.337], [2.229, 2.997, 23.992], [9.216, 10.2, 20.289], [3.982, 3.323, 22.174], [7.757, 6.742, 14.014], [2.238, 4.62, 20.382], [3.919, 5.869, 19.752], [5.814, 4.637, 20.307], [9.23, 0.557, 23.929], [3.982, 8.571, 22.176], [0.481, 0.591, 21.977], [7.483, 4.822, 18.206], [2.308, 8.364, 16.141], [7.48, 5.85, 21.981], [7.823, 2.487, 19.388], [9.264, 8.543, 17.868], [9.232, 2.999, 23.988], [5.73, 5.809, 23.933], [3.9, 9.492, 18.304], [7.482, 1.854, 23.558], [0.383, 6.168, 19.826], [7.481, 8.572, 22.174], [2.23, 0.555, 23.927], [3.98, 1.85, 23.559], [9.264, 3.632, 18.491], [2.2, 9.751, 20.356], [0.532, 4.713, 18.424], [9.344, 1.985, 14.06], [3.309, 6.346, 15.511], [9.856, 3.213, 16.516], [9.124, 8.242, 15.964], [3.078, 0.211, 15.367], [1.198, 5.044, 15.588], [6.076, 9.552, 12.548], [1.025, 2.662, 14.529], [6.825, 4.669, 11.687], [7.38, 7.744, 18.149], [7.878, 3.47, 9.936], [2.842, 3.597, 13.263], [4.27, 4.306, 14.788], [6.513, 4.882, 14.092], [8.798, 4.144, 13.999], [4.846, 5.983, 12.667], [9.88, 6.222, 14.442], [6.976, 8.758, 14.601]]}, "structure_after_r2SCAN": {"cell_angstrom": [10.5, 10.5, 29.0], "elements": "O O O O O O Si O O O O Si O Si O O O O O O Si Si O O O Si O O Si Si O O Si O O O Si Si O O O Si O Si O Si O O O O O Si Si Si O O Si Si O Si O Si O Si O O O Si O O O Si O Hf Hf O O Hf O Hf Hf O O Hf O O Hf O O O O O Hf Hf Hf O O O O O O Hf O Hf O O O Hf O Hf O Hf Hf Hf O O Hf O O O O O O Hf O O O O O O O O Hf O O O Hf Hf O O Hf Hf O O La La O O Tl O O O O O Tl La O La O O La La", "tags": "011100101001001010101011100101000010110010110100011001110010010011011101122211221122222221111111222122221222111221111121211112221121122121222111111111111111111111", "positions_angstrom": [[5.513, 0.102, 5.32], [9.62, 0.815, 9.647], [10.183, 6.756, 11.798], [5.96, 6.676, 10.15], [1.048, 9.253, 6.084], [4.401, 6.578, 8.209], [4.307, 3.354, 9.431], [0.268, 1.223, 5.279], [6.382, 9.525, 16.431], [9.171, 1.807, 7.266], [7.974, 6.078, 5.151], [7.484, 0.242, 16.523], [6.774, 4.021, 6.13], [9.333, 6.546, 7.893], [8.298, 0.21, 11.754], [2.059, 8.61, 8.398], [10.198, 9.086, 10.66], [5.366, 3.629, 8.211], [9.329, 6.728, 9.475], [2.837, 3.448, 8.771], [5.138, 7.646, 9.152], [8.251, 4.642, 5.93], [4.44, 4.498, 10.582], [4.329, 1.886, 10.135], [8.263, 0.2, 15.104], [6.03, 10.327, 8.335], [4.247, 4.987, 6.167], [6.504, 10.444, 9.881], [10.263, 1.562, 8.418], [2.566, 8.802, 9.934], [8.074, 7.434, 7.338], [4.642, 2.486, 5.912], [9.298, 1.867, 5.645], [9.106, 3.44, 5.208], [0.211, 0.813, 12.187], [2.879, 0.58, 5.82], [7.04, 9.748, 11.289], [1.255, 6.276, 11.457], [4.71, 0.629, 7.794], [7.489, 8.835, 5.224], [3.512, 1.269, 12.552], [4.408, 0.924, 6.204], [1.933, 7.589, 10.808], [3.076, 1.229, 11.039], [7.22, 0.104, 7.281], [1.264, 3.194, 15.768], [5.75, 8.758, 8.097], [9.016, 5.047, 7.319], [2.831, 7.26, 6.263], [1.951, 2.494, 10.929], [2.428, 10.357, 10.413], [1.318, 0.357, 6.2], [1.547, 7.996, 6.99], [1.547, 3.55, 9.754], [1.808, 5.788, 12.868], [1.256, 5.018, 10.382], [7.268, 7.373, 5.905], [4.265, 6.544, 6.587], [7.84, 8.282, 11.06], [5.257, 3.793, 6.598], [1.049, 0.831, 7.737], [5.539, 5.562, 11.294], [5.643, 7.14, 5.944], [7.098, 10.354, 5.669], [6.917, 1.737, 16.806], [4.15, 8.536, 10.047], [0.276, 7.023, 7.273], [9.817, 0.119, 11.11], [2.41, 2.463, 16.636], [0.244, 3.039, 8.954], [8.124, 0.929, 5.007], [9.326, 7.721, 10.77], [0.98, 9.466, 17.982], [0.966, 1.45, 23.337], [0.966, 6.705, 23.336], [6.219, 2.603, 23.759], [5.925, 6.948, 15.619], [6.428, 2.962, 18.429], [9.72, 7.854, 23.76], [9.717, 9.29, 22.232], [1.083, 0.094, 19.615], [4.493, 3.734, 18.265], [2.711, 7.852, 23.762], [7.966, 6.706, 23.34], [7.966, 0.2, 21.751], [4.466, 0.2, 21.749], [2.716, 4.039, 22.239], [6.217, 7.854, 23.768], [9.717, 5.412, 23.709], [5.98, 6.677, 19.402], [5.911, 1.26, 19.322], [8.464, -0.33, 17.746], [5.879, 7.712, 17.498], [2.57, 8.026, 17.963], [7.871, 0.208, 19.67], [9.645, 6.907, 19.625], [7.97, 2.927, 21.944], [4.466, 5.452, 21.754], [0.969, 5.443, 21.756], [3.015, 1.152, 19.243], [0.968, 2.917, 21.946], [4.466, 6.703, 23.34], [6.213, 0.162, 23.706], [2.715, 9.288, 22.23], [0.609, 1.909, 18.991], [0.966, 8.167, 21.937], [2.719, 5.41, 23.71], [6.218, 4.043, 22.234], [0.855, 6.908, 17.816], [4.511, -0.158, 19.66], [4.142, 6.466, 17.59], [6.216, 9.291, 22.236], [9.72, 4.041, 22.238], [7.886, 5.832, 19.537], [2.702, 6.706, 19.648], [9.688, 4.38, 20.065], [2.543, 2.932, 18.555], [6.333, 9.418, 20.118], [2.714, 2.599, 23.767], [9.694, 9.783, 20.062], [4.467, 2.926, 21.95], [8.139, 6.65, 13.7], [2.707, 4.204, 20.154], [4.37, 5.465, 19.501], [6.292, 4.239, 20.091], [9.715, 0.16, 23.704], [4.467, 8.174, 21.951], [0.966, 0.193, 21.752], [7.944, 4.426, 17.992], [2.755, 8.17, 15.973], [7.965, 5.453, 21.756], [8.287, 2.093, 19.2], [9.721, 8.176, 17.747], [9.717, 2.602, 23.764], [6.214, 5.412, 23.708], [4.403, 9.081, 18.118], [7.967, 1.456, 23.333], [0.868, 5.771, 19.606], [7.966, 8.174, 21.949], [2.715, 0.158, 23.702], [4.465, 1.452, 23.335], [9.719, 3.244, 18.334], [2.674, 9.35, 20.12], [1.004, 4.33, 18.2], [9.559, 1.823, 13.988], [3.644, 6.27, 15.11], [10.244, 2.918, 16.342], [9.555, 7.853, 15.848], [3.449, 0.064, 15.219], [1.649, 4.727, 15.383], [6.067, 9.55, 12.498], [1.283, 2.41, 14.327], [6.814, 4.63, 11.643], [7.832, 7.336, 17.966], [7.884, 3.469, 9.902], [3.057, 3.49, 13.191], [4.609, 4.107, 14.605], [6.798, 4.852, 14.054], [8.986, 4.001, 14.005], [4.938, 6.096, 12.671], [10.189, 6.036, 14.444], [7.237, 8.554, 14.317]]}, "run_times": ["melt and quench of 2 cells with the learned potential PET-MAD, 64 runs (162 atoms): 4,202 to 8,250 s each on 4 vCPUs (AMD EPYC).", "r²SCAN relaxation, 127 runs (162 atoms): 141 to 1,299 s each on 16 vCPUs (AMD EPYC, Intel Xeon).", "HSE06 single point, 4 runs (162 atoms): 503 to 770 s each on 16 vCPUs (AMD EPYC, Intel Xeon)."]}